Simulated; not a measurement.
{"material": "amorphous SiO₂/largely crystalline HfO₂ with an oxide layer of 50% Ba and 50% La, at 3.6×10¹⁴ cations/cm²", "family": "thinner and thicker dipole layers between amorphous silica and largely crystalline hafnia", "design": {"dopant": "La", "codopant": "Ba", "share": 50, "cations": 4}, "added_cations_1e14_per_cm2": {"Ba": 1.81, "La": 1.81}, "method": "Learned potentials made this structure. NEP89 quenched the two films, and PET-MAD relaxed them, and then, with every mass set to 25 u, melted the middle of the stack at 5000 K, held it at 3200 K for 4.5 ps, cooled it to 1400 K in 9 ps and then to 100 K, and relaxed it. r²SCAN at 500 eV (PAW, Γ point, dipole correction) then relaxed it for up to 12 steps, towards 0.12 eV/Å. Atoms tagged 0 stayed where the potentials put them, and those tagged 2 moved as one body. The undoped stacks' and crystalline oxides' values were calculated beforehand in the DFT code, with the same PAW files. A threshold shift is the vacuum step of a blank, which is the same stack with a layer of HfO₂, less this stack's. The blank's layer has as many cations as this one. What HSE06 adds to the blank is taken from a blank with eight. No cell was tested for whether bonds still join the silica to the hafnia.", "check_against_measurements": "At this dose the method failed its check. With La, Al and Y, mean shifts from the blank were 0.165 V off, where predicting no shift gives 0.166, though the three came out in the measured order. From the stack with no layer, which wasn't the check's zero, they were 0.05 V off. The measured values were interpolated or scaled from other doses, and the other elements and quantities are unchecked at this one. No measured shift was compared for Ba. Measured with La alone, in other stacks: −55 mV for each 10¹⁴/cm² (Suarez-Segovia et al., IEEE Electron Device Letters), and −0.35 V from a cap of unknown dose (Sato et al., VLSI Symposium 2008).", "limits": "There is no silicon channel, gate metal or fixed charge, and the layer was put at the interface by hand. The potentials have no explicit long-range electrostatics. PET-MAD's energies favour large dipoles more than r²SCAN's do, so it probably exaggerates differences between layers. The slab's free faces can set its gap. The melt's height is fixed by an assumed volume for each oxide, which the added thickness mostly repeats.", "note": "This is one small glass. Its step scatters from glass to glass by 0.6 to 1.2 V, depending on the layer, so only the mean of many is a prediction. A state's shares are as the DFT code divides it among the atoms, and another division would give other shares.", "zero_of_the_shifts": "The blank only adds HfO₂ to HfO₂, which should shift nothing, yet its vacuum step lies 0.21 ± 0.05 V from that of the stack with no layer, for an unknown cause. So the zero of these shifts is unsure by about that much, and those from the blank were mostly more negative than the measured ones.", "threshold_shift_of_all_cells_V": {"mean": -0.642, "standard_error": 0.069, "cells": 128, "mean_from_the_stack_with_no_layer": -0.429}, "r2SCAN": {"vacuum_step_hafnia_less_silica_eV": -0.629, "slab_gap_eV": 3.971, "highest_filled_state_shares": {"O": 0.95, "Si": 0.0, "Hf": 0.05, "Ba": 0.0, "La": 0.0}, "lowest_empty_state_shares": {"O": 0.52, "Si": 0.06, "Hf": 0.06, "Ba": 0.11, "La": 0.25}, "threshold_shift_V": -0.431, "largest_force_left_eV_per_angstrom": 0.069, "dopants": {"Ba": {"effective_coordination_number": 4.98, "oxygen_bond_angstrom": 2.752, "share_of_its_oxygens_on_Si": 0.42, "share_of_its_oxygens_on_Hf": 0.75}, "La": {"effective_coordination_number": 4.62, "oxygen_bond_angstrom": 2.363, "share_of_its_oxygens_on_Si": 0.56, "share_of_its_oxygens_on_Hf": 0.44}}, "Si_O_Si_bridges": 44, "oxygens_on_one_Si": 8, "O_O_bonds": 0}, "structure_from_the_learned_potentials": {"cell_angstrom": [10.5, 10.5, 28.0], "elements": "O O Si O O O O Si Si O O Si O O O Si O O Si Si Si O O Si O O O Si O O Si Si O O O O O Si Si O O O Si Si O O Si O O Si O O O O O O O O O Si O Si Si O O O O Si Si O O Si Hf O O O Hf Hf O O O Hf O Hf O Hf Hf O O Hf Hf O O O O Hf O O O O Hf Hf O Hf Hf O O O O O O O O O Hf Hf Hf Hf O O O O O Hf O O Hf O O O O Hf O O O Hf Hf O O O Hf O O O Ba O O O O La La O Ba", "tags": "100010111010110001101101111100110011101101010001000101011110010100001000112212121111212222222122211212122112112211121222122111111112122211221221111111111", "positions_angstrom": [[9.815, 2.487, 10.504], [0.514, 7.755, 7.939], [7.578, 5.099, 5.978], [5.448, 2.96, 7.332], [10.292, 10.433, 11.088], [6.96, 9.418, 5.76], [0.783, 6.622, 11.67], [6.755, 6.083, 11.353], [2.588, 0.596, 9.292], [1.35, 4.02, 5.393], [2.953, 8.082, 10.886], [0.034, 3.964, 6.378], [1.269, 1.446, 9.367], [3.734, 7.383, 16.506], [3.249, 5.728, 5.623], [6.077, 6.374, 8.231], [7.47, 6.648, 5.404], [9.891, 5.948, 9.676], [10.288, 1.03, 9.951], [3.808, 7.034, 6.388], [4.29, 4.34, 11.23], [3.51, 3.262, 12.096], [5.039, 7.69, 5.559], [7.295, 8.482, 15.628], [5.012, 9.439, 12.019], [6.57, 1.06, 10.68], [7.15, 9.108, 10.376], [6.617, 8.973, 11.932], [6.71, 7.757, 7.664], [0.316, 5.029, 7.569], [6.371, 10.322, 9.589], [3.96, 9.308, 10.778], [4.504, 6.445, 7.762], [2.979, 3.756, 7.464], [0.499, 2.179, 13.098], [3.013, 0.148, 10.833], [8.343, 5.906, 11.633], [4.164, 3.02, 8.289], [9.915, 5.725, 11.275], [5.937, 1.719, 13.18], [4.05, 3.232, 5.141], [1.978, 6.156, 9.356], [5.555, 2.891, 5.725], [7.112, 1.204, 12.267], [9.461, 0.794, 8.572], [3.743, 1.508, 8.697], [9.966, 0.881, 7.042], [6.507, 7.404, 12.278], [0.534, 10.145, 6.729], [2.902, 4.169, 5.873], [2.411, 9.718, 8.469], [7.493, 10.113, 12.708], [6.595, 4.036, 5.213], [3.322, 5.654, 11.526], [0.008, 2.388, 6.765], [8.402, 2.153, 12.573], [5.778, 4.852, 11.824], [6.296, 6.321, 9.823], [4.883, 9.582, 9.483], [0.559, 6.25, 8.58], [9.084, 4.483, 5.812], [9.86, 2.724, 12.092], [1.488, 8.949, 7.383], [4.456, 3.888, 9.664], [8.576, 0.774, 6.232], [6.12, 1.372, 5.55], [6.996, 5.216, 7.513], [7.029, 0.372, 6.486], [2.237, 6.638, 10.875], [2.605, 8.134, 6.497], [6.599, 0.377, 8.111], [6.583, 7.89, 6.04], [0.625, 0.886, 18.191], [2.942, 8.933, 19.213], [6.489, 5.54, 22.851], [1.57, 0.292, 21.045], [5.984, 3.44, 18.771], [2.681, 9.039, 21.327], [2.753, 1.415, 18.779], [9.347, 3.79, 20.847], [10.426, 5.48, 19.232], [9.966, 6.565, 15.975], [5.81, 1.264, 18.59], [1.324, 4.802, 17.981], [4.047, 2.042, 22.816], [4.136, 9.042, 15.502], [0.095, 0.288, 22.432], [4.1, 0.293, 20.851], [9.296, 2.042, 22.807], [2.684, 2.042, 21.336], [7.931, 5.539, 21.323], [9.294, 5.544, 22.803], [6.491, 9.035, 22.852], [9.278, 1.038, 17.531], [1.238, 2.04, 22.859], [5.346, 0.286, 22.436], [4.098, 3.789, 20.852], [9.001, 7.363, 17.724], [1.005, 6.845, 17.287], [6.817, 3.787, 21.044], [3.896, 7.2, 18.522], [5.344, 7.287, 22.43], [4.48, 3.36, 17.517], [5.345, 3.788, 22.437], [7.933, 2.039, 21.329], [0.441, 2.998, 18.529], [5.441, 5.895, 18.481], [1.568, 3.79, 21.046], [5.414, 8.656, 18.508], [1.394, 1.05, 16.422], [9.345, 7.288, 20.84], [6.817, 0.288, 21.042], [2.733, 5.625, 19.153], [6.843, 7.109, 16.443], [9.057, 3.953, 18.548], [0.092, 3.79, 22.435], [4.239, 10.47, 18.739], [2.681, 5.541, 21.33], [1.237, 5.542, 22.853], [9.349, 0.293, 20.844], [7.812, 5.467, 19.277], [4.095, 7.287, 20.846], [6.49, 2.036, 22.856], [3.069, 2.165, 16.627], [7.888, 2.328, 19.275], [2.91, 9.639, 14.144], [7.667, 0.304, 18.292], [7.356, 9.762, 16.623], [3.534, 2.58, 14.769], [7.213, 3.834, 17.347], [4.064, 0.155, 16.682], [0.092, 7.289, 22.427], [7.911, 9.046, 19.268], [1.564, 7.29, 21.035], [4.048, 9.038, 22.802], [7.931, 9.038, 21.322], [7.051, 7.253, 18.466], [5.955, 8.767, 14.701], [6.815, 7.289, 21.034], [1.239, 9.036, 22.852], [10.471, 7.578, 18.974], [9.296, 9.04, 22.797], [4.046, 5.542, 22.807], [2.059, 3.965, 16.305], [0.064, 9.99, 13.549], [8.757, 8.089, 14.979], [0.384, 9.464, 18.703], [9.787, 4.76, 16.758], [0.605, 6.04, 14.497], [1.684, 4.153, 13.978], [3.792, 1.16, 13.062], [10.214, 4.354, 12.122], [5.512, 4.966, 15.751]]}, "structure_after_r2SCAN": {"cell_angstrom": [10.5, 10.5, 28.0], "elements": "O O Si O O O O Si Si O O Si O O O Si O O Si Si Si O O Si O O O Si O O Si Si O O O O O Si Si O O O Si Si O O Si O O Si O O O O O O O O O Si O Si Si O O O O Si Si O O Si Hf O O O Hf Hf O O O Hf O Hf O Hf Hf O O Hf Hf O O O O Hf O O O O Hf Hf O Hf Hf O O O O O O O O O Hf Hf Hf Hf O O O O O Hf O O Hf O O O O Hf O O O Hf Hf O O O Hf O O O Ba O O O O La La O Ba", "tags": "100010111010110001101101111100110011101101010001000101011110010100001000112212121111212222222122211212122112112211121222122111111112122211221221111111111", "positions_angstrom": [[9.757, 2.507, 10.469], [0.514, 7.755, 7.939], [7.578, 5.099, 5.978], [5.448, 2.96, 7.332], [10.248, 10.503, 11.144], [6.96, 9.418, 5.76], [0.817, 6.52, 11.684], [6.722, 6.102, 11.353], [2.57, 0.608, 9.292], [1.35, 4.02, 5.393], [2.916, 8.072, 10.864], [0.034, 3.964, 6.378], [1.248, 1.455, 9.372], [3.179, 7.372, 16.446], [3.249, 5.728, 5.623], [6.077, 6.374, 8.231], [7.47, 6.648, 5.404], [9.883, 5.987, 9.67], [10.264, 1.044, 9.964], [3.808, 7.034, 6.388], [4.318, 4.314, 11.21], [3.532, 3.22, 12.033], [5.039, 7.69, 5.559], [6.78, 8.516, 15.632], [4.942, 9.45, 12.011], [6.516, 1.045, 10.676], [7.099, 9.092, 10.393], [6.534, 8.964, 11.943], [6.71, 7.757, 7.664], [0.316, 5.029, 7.569], [6.337, 10.307, 9.589], [3.916, 9.307, 10.763], [4.504, 6.445, 7.762], [2.979, 3.756, 7.464], [0.36, 2.24, 13.107], [2.978, 0.148, 10.825], [8.321, 6.035, 11.604], [4.164, 3.02, 8.289], [9.878, 5.753, 11.266], [5.822, 1.667, 13.196], [4.05, 3.232, 5.141], [1.978, 6.133, 9.342], [5.555, 2.891, 5.725], [7.001, 1.176, 12.277], [9.461, 0.794, 8.572], [3.743, 1.508, 8.697], [9.966, 0.881, 7.042], [6.406, 7.397, 12.292], [0.534, 10.145, 6.729], [2.902, 4.169, 5.873], [2.411, 9.718, 8.469], [7.405, 10.096, 12.732], [6.595, 4.036, 5.213], [3.373, 5.648, 11.487], [0.008, 2.388, 6.765], [8.292, 2.133, 12.538], [5.803, 4.821, 11.799], [6.264, 6.332, 9.82], [4.849, 9.573, 9.468], [0.559, 6.25, 8.58], [9.084, 4.483, 5.812], [9.734, 2.721, 12.058], [1.488, 8.949, 7.383], [4.486, 3.901, 9.632], [8.576, 0.774, 6.232], [6.12, 1.372, 5.55], [6.996, 5.216, 7.513], [7.029, 0.372, 6.486], [2.255, 6.604, 10.86], [2.605, 8.134, 6.497], [6.599, 0.377, 8.111], [6.583, 7.89, 6.04], [0.015, 0.898, 18.118], [2.296, 8.943, 19.189], [5.846, 5.574, 22.837], [0.927, 0.326, 21.031], [5.36, 3.463, 18.786], [2.038, 9.073, 21.313], [2.12, 1.41, 18.702], [8.704, 3.825, 20.833], [9.828, 5.48, 19.233], [9.414, 6.595, 15.985], [5.181, 1.282, 18.592], [0.71, 4.787, 17.983], [3.404, 2.076, 22.802], [3.699, 9.044, 15.521], [-0.548, 0.323, 22.419], [3.457, 0.327, 20.837], [8.653, 2.076, 22.793], [2.041, 2.076, 21.322], [7.288, 5.574, 21.31], [8.651, 5.579, 22.789], [5.848, 9.069, 22.838], [8.658, 1.075, 17.504], [0.595, 2.074, 22.846], [4.703, 0.321, 22.422], [3.455, 3.823, 20.838], [8.429, 7.385, 17.757], [0.446, 6.866, 17.302], [6.174, 3.822, 21.031], [3.263, 7.217, 18.48], [4.702, 7.321, 22.416], [3.851, 3.381, 17.54], [4.702, 3.822, 22.423], [7.29, 2.073, 21.315], [-0.189, 2.991, 18.513], [4.823, 5.941, 18.453], [0.925, 3.824, 21.032], [4.761, 8.681, 18.454], [0.811, 1.012, 16.339], [8.702, 7.323, 20.826], [6.174, 0.323, 21.028], [2.104, 5.654, 19.143], [6.277, 7.143, 16.421], [8.437, 3.982, 18.543], [-0.55, 3.824, 22.421], [3.622, 10.472, 18.733], [2.038, 5.576, 21.316], [0.594, 5.577, 22.84], [8.706, 0.328, 20.831], [7.186, 5.494, 19.262], [3.452, 7.322, 20.832], [5.847, 2.07, 22.842], [2.509, 2.149, 16.6], [7.257, 2.36, 19.268], [2.568, 9.661, 14.106], [7.06, 0.351, 18.302], [6.749, 9.775, 16.652], [3.126, 2.634, 14.782], [6.578, 3.86, 17.355], [3.509, 0.176, 16.665], [-0.551, 7.324, 22.413], [7.246, 9.084, 19.259], [0.921, 7.324, 21.021], [3.404, 9.072, 22.788], [7.288, 9.073, 21.308], [6.457, 7.293, 18.447], [5.492, 8.814, 14.648], [6.172, 7.323, 21.02], [0.596, 9.071, 22.838], [9.917, 7.594, 18.989], [8.654, 9.075, 22.783], [3.403, 5.577, 22.793], [1.45, 3.922, 16.3], [-0.155, 10.161, 13.755], [8.255, 8.134, 15.033], [-0.269, 9.507, 18.711], [9.2, 4.797, 16.776], [0.058, 6.06, 14.506], [1.325, 4.274, 14.005], [3.652, 1.192, 13.106], [10.052, 4.355, 12.086], [4.934, 4.982, 15.781]]}, "run_times": ["melt and quench of 2 cells with the learned potential PET-MAD, 64 runs (153 atoms): 1,863 to 4,908 s each on 4 vCPUs (AMD EPYC, Intel Xeon).", "r²SCAN relaxation, 128 runs (153 atoms): 119 to 816 s each on 16 vCPUs (AMD EPYC, Intel Xeon).", "HSE06 single point, 4 runs (153 atoms): 329 to 444 s each on 16 vCPUs (AMD EPYC)."]}